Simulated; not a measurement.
{"formula": "Ti3NiPd2", "space_group": "Cmmm", "property": "a calculation that gave no result", "of": {"calculation": "magnetocrystalline anisotropy", "settings": {"functional": "r2SCAN", "self-consistent": false}}, "method": {"name": "magnetocrystalline anisotropy, for the crystal as relaxed in r²SCAN", "program": "dft"}, "notes": ["The remaining notes are on the crystal's structure and ground state.", "r²SCAN can give a metal moments that are too large, or that the real one lacks, and can choose the wrong order."], "caution": "The crystal's structure or ground state is in some doubt; see the notes after the results.", "structure": {"cell": {"a": 3.966, "b": 11.933, "c": 7.48}, "sites": [["Ti", "4k", 0, 0, 0.2451], ["Ti", "8n", 0, 0.3299, 0.236], ["Ni", "4i", 0, 0.1677, 0], ["Pd", "2b", 0.5, 0, 0], ["Pd", "2c", 0.5, 0, 0.5], ["Pd", "4j", 0, 0.1669, 0.5]], "relaxed_in": "r²SCAN", "starting_structure": "a calculated one from the Alexandria database"}, "ground_state": {"method": "r²SCAN", "program": "dft", "energy_above_hull_meV_per_atom": 50, "magnetic_order": "antiferromagnetic", "kind_of_order_is_decided_in_this_method": false}, "notes_on_the_results": {"notes": ["The anisotropy is not settled, since the spins' response to spin–orbit coupling could not be solved.", "The remaining notes are on the crystal's structure and ground state.", "The magnetic order is undecided, since the lowest states are too close to rank with confidence."]}, "run_times": {"this_calculation": ["r²SCAN single point with force-theorem magnetic anisotropy, stopped by an error (12 atoms, 300 k-points, spin-polarised): 3.7 min on 16 vCPUs (Intel Xeon)."]}}